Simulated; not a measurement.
{"formula": "LaYCu2As4", "space_group": "P4mm", "property": "electric field gradients and quadrupole couplings", "method": {"name": "r²SCAN", "program": "dft", "known_error": "In our tests on 74 crystals, 83 quadrupole couplings of various elements lay typically 10% from the measured ones, and within 25% four times in five, though small ones can be far off."}, "notes": ["The gradients are for atoms at rest. Vzz is the tensor's principal value of largest size. A coupling is the size of eQVzz/h, for the isotope's tabulated quadrupole moment Q (Stone, IAEA, INDC(NDS)-0833, 2021). A site's number counts its element's sites in the structure's order."], "caution": "Some of these results are doubtful; see the notes after them.", "structure": {"cell": {"a": 3.945, "c": 10.17}, "sites": [["La", "1a", 0, 0, 0], ["Y", "1b", 0.5, 0.5, 0.4756], ["Cu", "2c", 0.5, 0, 0.7286], ["As", "1a", 0, 0, 0.5787], ["As", "1b", 0.5, 0.5, 0.8768], ["As", "2c", 0.5, 0, 0.2467]], "relaxed_in": "r²SCAN", "starting_structure": "a calculated one from the Open Quantum Materials Database"}, "values": {"sites": {"La": {"Vzz_1e21_V_per_m2": null}, "Y": {"Vzz_1e21_V_per_m2": 0.67, "asymmetry": 0.0}, "Cu": {"Vzz_1e21_V_per_m2": 0.86, "asymmetry": 0.74, "Vzz_axis": "along c", "isotope": "63Cu", "quadrupole_coupling_size_MHz": 4.57, "highest_NQR_line_MHz": 2.48}, "As1": {"Vzz_1e21_V_per_m2": 0.69, "asymmetry": 0.0, "isotope": "75As", "quadrupole_coupling_size_MHz": 5.16, "highest_NQR_line_MHz": 2.58}, "As2": {"Vzz_1e21_V_per_m2": 2.86, "asymmetry": 0.0, "isotope": "75As", "quadrupole_coupling_size_MHz": 21.5, "highest_NQR_line_MHz": 10.8}, "As3": {"Vzz_1e21_V_per_m2": -30.8, "asymmetry": 0.01, "isotope": "75As", "quadrupole_coupling_size_MHz": 232, "highest_NQR_line_MHz": 116}}}, "ground_state": {"method": "r²SCAN", "program": "dft", "energy_above_hull_meV_per_atom": 7, "magnetic_order": "none"}, "notes_on_the_results": {"notes": ["In 10²¹ V/m², Vzz comes out as −0.04 (asymmetry 0.00) at La. That isn't given as a value, since it changes much with the k-points.", "At Cu, a coarser mesh of k-points changes the gradient by 5%.", "By Löwdin's projections, Cu's d orbitals hold 9.74 electrons, and dxy + dx²−y² − (dxz + dyz)/2 − dz² is +0.03, with z along the axis of Vzz. These counts move charge from anions to cations, so they compare only between sites with like neighbours, and to about 0.03 electron. A positive imbalance makes Vzz more positive, but uneven p orbitals, which aren't counted, often outweigh it.", "At Y, As1, As2 and As3, a coarser mesh of k-points may change the gradient by up to a quarter, or by 0.04 × 10²¹ V/m² where it is small."]}, "run_times": {"this_property": ["r²SCAN single point with electric field gradients (8 atoms, 2,560 k-points): 21 s on 16 vCPUs (AMD EPYC).", "r²SCAN single point with electric field gradients (8 atoms, 1,152 k-points): 42 s on 4 vCPUs (AMD EPYC).", "r²SCAN single point (8 atoms, 588 k-points): 31 s on 4 vCPUs (AMD EPYC).", "Together these used 10 vCPU-minutes."]}}